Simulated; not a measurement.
{"formula": "Sr3PtAu3", "space_group": "C2/m", "property": "Mössbauer parameters", "of": {"nucleus": "197Au"}, "method": {"name": "r²SCAN", "program": "dft", "known_error": "Those of linear gold(I) were 11 to 38% too small, and those of square-planar gold(III) up to 1.9 mm/s off, most of all where the measured one is near zero."}, "notes": ["Spin–orbit coupling is left out, which can move the gradients at and beside Pt and Au. In our tests it moved some heavy elements' by next to nothing, and Bi's in Bi₂Se₃ by over half.", "Where the asymmetry is near 1, the signs and Vzz's axis say little.", "The line was fitted to shifts from −1.47 to +2.45 mm/s, so one outside that range may be further off."], "caution": "Some of these results are doubtful; see the notes after them.", "values": {"sites": {"Au1": {"isomer_shift_mm_per_s": null, "quadrupole_splitting_mm_per_s": 3.42, "Vzz_1e21_V_per_m2": 32.1, "asymmetry": 0.21, "Vzz_axis": "at 87° to its shortest bond (to Pt)"}, "Au2": {"isomer_shift_mm_per_s": null, "quadrupole_splitting_mm_per_s": 0.94, "Vzz_1e21_V_per_m2": 7.97, "asymmetry": 0.83, "Vzz_axis": "along b"}, "Au3": {"isomer_shift_mm_per_s": null, "quadrupole_splitting_mm_per_s": -2.83, "Vzz_1e21_V_per_m2": -25.6, "asymmetry": 0.51, "Vzz_axis": "towards a neighbouring Pt"}}}, "structure": {"cell": {"a": 11.445, "b": 4.381, "c": 16.377, "beta": 110.23}, "sites": [["Sr", "4i", 0.0752, 0, 0.4046], ["Sr", "4i", 0.1001, 0, 0.9218], ["Sr", "4i", 0.2574, 0, 0.2336], ["Pt", "4i", 0.2487, 0, 0.6342], ["Au", "4i", 0.3825, 0, 0.4415], ["Au", "4i", 0.3849, 0, 0.9247], ["Au", "4i", 0.4639, 0, 0.7717]], "relaxed_in": "r²SCAN", "starting_structure": "a calculated one from the Alexandria database"}, "ground_state": {"method": "r²SCAN", "program": "dft", "energy_above_hull_meV_per_atom": 32, "magnetic_order": "none"}, "notes_on_the_results": {"notes": ["The parameters are for atoms at rest. Velocities are for the γ ray of 77.3 keV. The splitting has the sign of eQVzz, for the ground level's tabulated quadrupole moment Q of +547 mb (Stone, IAEA, INDC(NDS)-0833, 2021). A site's number counts its element's sites in the structure's order.", "At Au1 the isomer shift comes out as +5.10 mm/s.", "At Au2 the isomer shift comes out as +6.64 mm/s.", "At Au2, a coarser mesh of k-points changes the quadrupole splitting by 0.06 mm/s.", "At Au3 the isomer shift comes out as +6.12 mm/s.", "By Löwdin's projections in the DFT code, Au1's d orbitals hold 9.70 electrons, and dxy + dx²−y² − (dxz + dyz)/2 − dz² is −0.02, with z along the axis of Vzz; Au2's d orbitals hold 9.72 electrons, and dxy + dx²−y² − (dxz + dyz)/2 − dz² is 0.00, with z along the axis of Vzz; Au3's d orbitals hold 9.71 electrons, and dxy + dx²−y² − (dxz + dyz)/2 − dz² is +0.03, with z along the axis of Vzz. These counts move charge from anions to cations, so they compare only between sites with like neighbours, and to about 0.03 electron. A positive imbalance makes Vzz more positive, but uneven p orbitals, which aren't counted, often outweigh it.", "The isomer shift is against a source in Pt, from the density at the nucleus by a straight line that is fitted to the measured shifts of 12 sites. It misses those by nearly a fifth of their range, so the shift isn't given as a value."]}, "run_times": {"this_property": ["r²SCAN single point with electric field gradients (14 atoms, 540 k-points): 1.7 min on 16 vCPUs (Intel Xeon).", "r²SCAN single point with electric field gradients on a coarser k-mesh as a check (14 atoms, 225 k-points): 2.0 min on 4 vCPUs (Intel Xeon).", "r²SCAN single point (14 atoms, 225 k-points): 62 s on 16 vCPUs (Intel Xeon).", "Together these used 51 vCPU-minutes."]}}